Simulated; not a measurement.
{"formula": "KPbCuCl4", "space_group": "P2_1/m", "property": "Bader charges", "method": {"name": "r²SCAN+rVV10, with Bader's analysis of the density", "program": "our DFT code", "known_error": "In our tests on over 100 crystals, our DFT code's and VASP's mean charges of an element differed by 0.01 e in the median, and by about 0.3 e at most, in perchlorates, where our DFT code's match a calculation with all the electrons."}, "notes": ["A Bader charge is not an oxidation state: in a salt it's usually smaller, and in an alloy it also counts how the atoms share the space.", "Our own script averages the atoms' charges, and gives any maximum of the density on a bond between two like atoms of a non-metal or metalloid to those atoms.", "The values leave out spin–orbit coupling.", "The remaining notes are on the crystal's structure and ground state.", "r²SCAN binds monovalent Cu in halides too weakly against divalent Cu and the metal, by 0.3 to 0.5 eV for each Cu atom in our tests against measurement. So it makes the real CuCl, CuBr and CuI unstable, and halides with less Cu too stable.", "r²SCAN+rVV10 puts Cu's and Ag's filled d levels too high, so such a compound's gap is typically 1 to 2 eV too narrow, and can close.", "With spin–orbit coupling a gap in r²SCAN+rVV10 is usually too narrow, so it needn't be nearer the real one than the gap without."], "structure": {"cell": {"a": 6.368, "b": 6.775, "c": 8.672, "beta": 109.84}, "sites": [["K", "2e", 0.2663, 0.25, 0.445], ["Pb", "2e", 0.2682, 0.25, 0.9405], ["Cu", "2e", 0.7744, 0.25, 0.8236], ["Cl", "2e", 0.9009, 0.25, 0.6145], ["Cl", "2e", 0.9211, 0.25, 0.0978], ["Cl", "4f", 0.4942, 0.5035, 0.7705]], "relaxed_in": "r²SCAN+rVV10", "starting_structure": "a calculated one from the Alexandria database"}, "values": {"mean_charges_e": {"K": 0.87, "Pb": 1.31, "Cu": 0.61, "Cl": -0.7}, "mean_basin_volumes_Å3": {"K": 21.1, "Pb": 23.1, "Cu": 13.3, "Cl": 29.6}}, "ground_state": {"method": "r²SCAN+rVV10", "program": "our DFT code", "energy_above_hull_meV_per_atom": 32, "magnetic_order": "none"}, "run_times": {"this_property": ["Our DFT code, r²SCAN+rVV10 single point with Bader charges (14 atoms, 120 k-points): 18 s on 16 vCPUs (Intel Xeon)."]}}